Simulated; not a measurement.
{"film": "amorphous Sc₂O₃", "guest": "Ir", "charge": "+1", "method": "Plane-wave PAW DFT in our DFT code, at Γ, in fixed periodic cells with one added atom of the guest. Many starts were proposed by a learned potential, and r²SCAN found every structure here, with a cutoff of 330 eV, coarse grids and a held total spin. Energies are single points at those structures, with a free spin and the program's search for lower electronic states, in r²SCAN, r²SCAN+rVV10 and PBEsol at 570 eV, and in HSE06 and DD-PBE0 at 510 eV. (The cutoffs are smooth, and the program's warnings quote their upper ends, 10% higher.) Another method may prefer another site, spin or path than r²SCAN's. DD-PBE0 is PBE0 with 1/ε∞ of exact exchange, here 0.23. A full shell with a wide gap was tested for a magnetic state only in r²SCAN. There is no spin–orbit coupling, and no thermal or zero-point term. A cell's highest filled and lowest empty Kohn–Sham levels are given where they lie at the guest, shifted for its images, which can put them outside the gap.", "cells": "The film is modelled by 6 periodic cells, with no surface, which were chosen from 11 for a low energy and a wide gap. First the learned potential PET-MAD-S 1.6 quenched them from the melt at a median rate of about 300 K/ps, with springs to keep hot anions from pairing. r²SCAN, in an earlier build of our DFT code, then aged each by keeping whichever of over 100 local disturbances lowered it, and r²SCAN+rVV10 relaxed it to zero stress. This record uses 2 of them.", "check_against_measurements": "This film and charge haven't been checked. In the method's main check, which it missed, singly charged ions' barriers in SiO₂ and As₂Se₃ were about a quarter too low. Six looser comparisons were from 56% too low to 31% too high, and four disputed or doubtful measurements were missed by factors of 2 to 9.", "known_errors": "Cells' barriers scatter by a median 21% of their mean. A missed chain leaves a barrier too high, and a missed site too low. Searched twice as hard from another seed, 11 barriers under 2.8 eV moved by a mean of 7% (37% at worst). Higher ones are usually too high: 11 moved by a mean of 12% (39% at worst), mostly downwards. The RPA, at r²SCAN's structures, differed from 113 full shells' barriers by a mean of 4%, and VASP's r²SCAN from 14 barriers by 1%. In cells four times as large, 9 barriers at charge +1 moved by a mean of 1.4%, and 3 other saddles weren't found again. Real films have rarer and deeper traps, and other defects, than a few small cells do.", "film_alone": {"atoms_in_a_cell": {"O": 63, "Sc": 42}, "density_g_per_cm3": 3.88, "r²SCAN_permittivity_at_Γ_as_a_median_of_three_cells": {"static": 20.17, "optical": 4.29}, "gap_at_Γ_eV": {"r²SCAN": 4.35, "r²SCAN+rVV10": 4.34, "PBEsol": 3.83, "HSE06": 5.58, "DD-PBE0": 6.14}}, "definitions": "A cell's barrier is the highest top on the lowest chain of hops found that takes the guest from its lowest site to a site at least 10 Å away, and counts from the lowest site. The search, in r²SCAN, pulled the guest from the low sites in many directions, ran elastic bands between some of them, converged the saddles that mattered, and relaxed to both sides of each. The other methods were run only at the first site and r²SCAN's one or two highest tops, so they can miss their own highest. It's that atom's own barrier, with no field and no other defect. The charge is the whole cell's, and the barrier has no correction for its images. The film's strain energy is that of its atoms as they stand, with the guest taken away, over the untouched film. Its lasting change compares the last site with the first, each emptied and relaxed. Two of the film's atoms count as bonded up to 0.33 Å over their covalent radii's sum, unless both are Si, Ge, B or P and they share two or more N, O or C neighbours. A bond is listed as broken or made only if their distance also changes by over 0.5 Å, and a metal's contacts with metals, Si or Ge aren't listed.", "this_charge's_mean_energy_over_the_stablest_at_mid-gap_eV": {"r²SCAN": 0.0, "HSE06": 0.0}, "mean_barrier_eV": {"r²SCAN": 3.6, "r²SCAN+rVV10": 3.62, "PBEsol": 3.41, "HSE06": 3.64, "DD-PBE0": 3.64}, "methods_spread_percent_of_r²SCAN's": 6, "methods_agree_on_the_cells'_order": true, "rates": {"about": "log₁₀ of the rate a second of such a move, from each method's mean barrier, with an assumed prefactor of 10¹³ a second, no field, and the film and the charge unchanged. An error of 0.2 eV is 1.5 powers of ten at 400 °C.", "100 °C": {"r²SCAN": -35.6, "r²SCAN+rVV10": -35.9, "PBEsol": -33.1, "HSE06": -36.2, "DD-PBE0": -36.2, "r²SCAN's_slowest_and_fastest_cells": [-39.6, -31.5]}, "400 °C": {"r²SCAN": -14.0, "r²SCAN+rVV10": -14.1, "PBEsol": -12.5, "HSE06": -14.3, "DD-PBE0": -14.3, "r²SCAN's_slowest_and_fastest_cells": [-16.2, -11.7]}}, "by_cell": {"cell 1": {"search": "11 paths that a learned potential proposed, 209 pulls and 16 bands met 191 sites and 49 converged saddles, in 11,460 force calls, of which the last 5,342 gained little or nothing.", "barrier_eV": {"r²SCAN": 3.9, "r²SCAN+rVV10": 3.94, "PBEsol": 3.75, "HSE06": 3.91, "DD-PBE0": 3.92}, "r²SCAN": {"lowest_site": {"film's_bonds_changed": {"broken": {"Sc–O": 3}, "made": {"Sc–O": 3}}, "neighbours_Å": "O 2.01, O 2.06, O 2.07, O 2.09, Sc 3.10", "guest's_Bader_charge_e": 0.39, "cell's_moment_μB": 0, "highest_filled_level": {"over_the_film's_valence_edge_eV": 1.28, "share_on_the_guest": 0.61}, "film's_strain_energy_eV": 2.04, "atoms_within_3.6_Å_of_the_guest_xyz": "O 1.39 0.56 -1.35; O -1.18 1.49 -0.78; O -1.62 -0.35 1.25; O 1.10 -1.77 0.17; Sc -1.29 1.98 1.23; Sc -0.48 -2.24 1.46; O -1.25 -0.85 -2.30; Sc -2.59 -0.89 -0.59; Sc 0.62 2.55 -1.06; O -1.46 -2.69 -0.23; Sc 0.66 0.26 3.01; Sc 2.79 -1.02 -0.92; Sc 0.57 -0.16 -3.07; Sc 0.17 -2.93 -1.43; O 1.89 1.60 2.16; O 0.11 3.45 0.71; O 1.45 -1.95 -2.63"}, "highest_top": {"distance_from_the_lowest_site_Å": 6.5, "film's_bonds_changed_since_then": {"broken": {"Sc–O": 8}, "made": {"Sc–O": 6}}, "neighbours_Å": "O 1.99, O 2.02, O 2.05, Sc 2.35, Sc 2.51, O 2.61", "guest's_Bader_charge_e": 0.47, "cell's_moment_μB": 0, "highest_filled_level": {"over_the_film's_valence_edge_eV": 1.43, "share_on_the_guest": 0.6}, "lowest_empty_level": {"over_the_film's_valence_edge_eV": 2.85, "share_on_the_guest": 0.47}, "film's_strain_energy_eV": 5.01, "atoms_within_3.6_Å_of_the_guest_xyz": "O 0.02 1.98 0.20; O -1.75 -0.82 -0.58; O 0.54 -1.98 0.03; Sc 0.03 0.33 -2.33; Sc 0.90 0.14 2.34; O -0.33 -1.41 2.17; O 2.38 1.00 1.01; Sc -1.36 -2.71 0.18; Sc 2.01 2.39 -0.49; O 1.42 1.77 -2.37; O 1.08 -1.33 -2.82; O -1.33 1.96 -2.36; Sc 1.91 -2.48 -1.25; Sc -1.82 2.83 -0.56; O -3.03 1.50 0.50; O -0.52 1.51 3.06"}, "hops": [{"top_eV": 1.92, "neighbours_at_the_top_Å": "O 2.04, O 2.06, O 2.08, O 2.37", "next_site_eV": 0.25, "neighbours_there_Å": "O 2.05, O 2.07, O 2.07, O 2.07, O 2.57, Sc 2.66, Sc 2.75", "guest_moves_Å": 3.2, "film's_largest_move_Å": 0.7, "lesser_sites_passed": 2}, {"top_eV": 3.6, "neighbours_at_the_top_Å": "O 1.85, O 1.90, Sc 2.46", "next_site_eV": 1.33, "neighbours_there_Å": "O 1.99, O 2.04, O 2.05, O 2.06, Sc 2.46, Sc 2.63", "guest_moves_Å": 4.8, "film's_largest_move_Å": 0.8, "lesser_sites_passed": 5}, {"top_eV": 3.9, "neighbours_at_the_top_Å": "O 1.99, O 2.02, O 2.05, Sc 2.35, Sc 2.51, O 2.61", "next_site_eV": 1.47, "neighbours_there_Å": "O 2.01, O 2.04, O 2.09, O 2.15, Sc 2.58, Sc 2.66, Sc 2.68", "guest_moves_Å": 4.0, "film's_largest_move_Å": 1.1, "lesser_sites_passed": 4}, {"top_eV": 3.7, "neighbours_at_the_top_Å": "O 1.87, O 1.88, O 2.59, Sc 2.65, Sc 2.71, Sc 3.09", "next_site_eV": 0.59, "neighbours_there_Å": "O 1.97, O 2.06, O 2.07, O 2.07, Sc 2.67", "guest_moves_Å": 2.2, "film's_largest_move_Å": 1.9, "lesser_sites_passed": 3}, {"top_eV": 2.45, "neighbours_at_the_top_Å": "O 1.95, O 2.02, O 2.15, Sc 2.54, Sc 2.66, O 2.67", "next_site_eV": 0.75, "neighbours_there_Å": "O 2.01, O 2.06, O 2.09, O 2.11, Sc 2.49", "guest_moves_Å": 2.3, "film's_largest_move_Å": 2.2, "lesser_sites_passed": 3}, {"top_eV": 2.17, "top_is": "the highest point of a pull or a band, as no saddle converged", "neighbours_at_the_top_Å": "O 1.85, O 1.85, O 2.60, Sc 2.67, Sc 2.71, Sc 3.34, Sc 3.37", "next_site_eV": 1.2, "neighbours_there_Å": "O 2.02, O 2.06, O 2.09, O 2.13, Sc 2.55, Sc 2.70", "guest_moves_Å": 2.4, "film's_largest_move_Å": 1.1, "lesser_sites_passed": 2}], "film's_bonds_changed_at_the_end": {"broken": {"Sc–O": 20}, "made": {"Sc–O": 19}}, "lasting_change_in_the_film_eV": 0.61}}, "cell 2": {"search": "13 paths that a learned potential proposed, 400 pulls and 22 bands met 293 sites and 72 converged saddles, in 18,543 force calls, of which the last 1,074 gained little or nothing.", "barrier_eV": {"r²SCAN": 3.3, "r²SCAN+rVV10": 3.3, "PBEsol": 3.07, "HSE06": 3.37, "DD-PBE0": 3.36}, "r²SCAN": {"lowest_site": {"film's_bonds_changed": {"broken": {"Sc–O": 14}, "made": {"Sc–O": 14}}, "neighbours_Å": "O 1.99, O 2.10, O 2.11, O 2.15, Sc 2.83", "guest's_Bader_charge_e": 0.42, "cell's_moment_μB": 0, "highest_filled_level": {"over_the_film's_valence_edge_eV": 1.56, "share_on_the_guest": 0.65}, "film's_strain_energy_eV": 2.42, "atoms_within_3.6_Å_of_the_guest_xyz": "O 1.49 -0.94 0.93; O -1.74 0.49 -1.07; O 1.16 0.27 -1.74; O -0.89 -0.17 1.95; Sc -2.34 1.23 0.85; Sc -0.46 1.60 -2.28; Sc 0.89 2.60 0.67; Sc 2.55 -1.23 -0.95; Sc 0.37 -1.92 2.43; O -0.86 2.49 1.81; O 0.10 3.29 -1.10; Sc -2.20 -1.10 -2.45; O 1.81 1.72 2.42; O -1.98 -2.71 -1.04; Sc -0.06 1.29 3.27; O 2.72 2.26 -0.43; O 1.56 -2.99 -1.20"}, "highest_top": {"distance_from_the_lowest_site_Å": 2.5, "film's_bonds_changed_since_then": {"broken": {"Sc–O": 13}, "made": {"Sc–O": 13}}, "neighbours_Å": "O 2.00, O 2.04, O 2.09, O 2.20, Sc 2.51, Sc 2.61, Sc 2.71", "guest's_Bader_charge_e": 0.43, "cell's_moment_μB": 0, "highest_filled_level": {"over_the_film's_valence_edge_eV": 1.29, "share_on_the_guest": 0.6}, "lowest_empty_level": {"over_the_film's_valence_edge_eV": 3.74, "share_on_the_guest": 0.32}, "film's_strain_energy_eV": 3.23, "atoms_within_3.6_Å_of_the_guest_xyz": "O 1.44 1.36 -0.29; O 1.17 -1.35 0.99; O -1.26 1.15 -1.21; O -1.54 -1.12 1.11; Sc -0.41 -2.48 0.08; Sc -0.24 0.03 2.60; Sc -2.65 0.47 0.33; O -1.44 1.77 1.48; Sc 2.56 0.18 1.09; Sc -0.41 2.78 -0.09; Sc -0.42 -0.03 -2.80; O -1.26 -1.93 -1.84; O 1.37 -0.94 -2.71; O 1.34 1.22 2.72"}, "hops": [{"top_eV": 3.03, "top_is": "the highest point of a pull or a band, as no saddle converged", "neighbours_at_the_top_Å": "O 1.99, O 2.01, O 2.26, O 2.44, O 2.58, Sc 2.60, Sc 2.72", "next_site_eV": 0.68, "neighbours_there_Å": "O 2.06, O 2.07, O 2.10, O 2.11, Sc 2.70, Sc 3.24", "guest_moves_Å": 2.2, "film's_largest_move_Å": 0.5}, {"top_eV": 2.48, "neighbours_at_the_top_Å": "O 2.04, O 2.04, O 2.20, O 2.56, O 2.59, Sc 2.70", "next_site_eV": 1.02, "neighbours_there_Å": "O 2.06, O 2.09, O 2.12, O 2.12, Sc 2.61, Sc 2.67", "guest_moves_Å": 1.6, "film's_largest_move_Å": 0.5}, {"top_eV": 3.3, "top_is": "the highest point of a pull or a band, as no saddle converged", "neighbours_at_the_top_Å": "O 2.00, O 2.04, O 2.09, O 2.20, Sc 2.51, Sc 2.61, Sc 2.71", "next_site_eV": 0.3, "neighbours_there_Å": "O 1.99, O 2.05, O 2.11, O 2.15, Sc 2.57, Sc 2.60", "guest_moves_Å": 4.1, "film's_largest_move_Å": 2.2, "lesser_sites_passed": 5}, {"top_eV": 1.89, "neighbours_at_the_top_Å": "O 2.01, O 2.02, O 2.16, O 2.37, O 2.52, Sc 2.60, Sc 2.64, Sc 2.95", "next_site_eV": 0.49, "neighbours_there_Å": "O 2.01, O 2.05, O 2.10, O 2.10, Sc 2.53, Sc 2.60", "guest_moves_Å": 1.7, "film's_largest_move_Å": 0.5, "lesser_sites_passed": 1}, {"top_eV": 2.26, "top_is": "the highest point of a pull or a band, as no saddle converged", "neighbours_at_the_top_Å": "O 2.04, O 2.09, O 2.14, Sc 2.60, Sc 2.62, O 2.63", "next_site_eV": 0.82, "neighbours_there_Å": "O 2.06, O 2.10, O 2.11, O 2.14, Sc 2.58, Sc 2.65", "guest_moves_Å": 2.1, "film's_largest_move_Å": 1.2, "lesser_sites_passed": 1}, {"top_eV": 2.6, "neighbours_at_the_top_Å": "O 2.00, O 2.09, O 2.12, O 2.43, Sc 2.52, Sc 2.61", "next_site_eV": 1.0, "neighbours_there_Å": "O 2.02, O 2.06, O 2.07, O 2.12, Sc 2.48, Sc 2.54", "guest_moves_Å": 4.3, "film's_largest_move_Å": 1.2, "lesser_sites_passed": 7}], "film's_bonds_changed_at_the_end": {"broken": {"Sc–O": 12}, "made": {"Sc–O": 13}}, "lasting_change_in_the_film_eV": -0.85}}}, "doubts": ["Some of these results are doubtful; see the notes after them."], "notes_on_the_results": {"doubts": ["The highest top in cell 2 is the highest point of a pull or a band, as no saddle converged, so it's rough, and more often too high than too low.", "The search in cell 2 was still finding lower chains or sites near its end."]}, "run_times": ["further relaxations at one charge, in r²SCAN at the searches' cutoff, in our DFT code, 2 runs (106 atoms): 68 to 80 s each on one H100.", "a stretch of the search for hops, in r²SCAN at the searches' cutoff, in our DFT code, 4 runs (106 atoms): 399 to 1,383 s each on one H100.", "searches for saddles and their ends with a learned potential, and not DFT, 4 runs (106 atoms): 793 to 858 s each on one shared H100.", "saddles from proposed paths, in r²SCAN at the searches' cutoff, in our DFT code, 2 runs (106 atoms): 267 to 306 s each on one H100.", "bands that could complete a lower chain, in r²SCAN at the searches' cutoff, in our DFT code, 2 runs (106 atoms): 67 to 96 s each on one H100.", "single points in r²SCAN, with the search for lower states, in our DFT code, 8 runs (105 to 106 atoms): 68 to 1,428 s each on 8 vCPUs (AMD EPYC 9755).", "single points in r²SCAN, then r²SCAN+rVV10, then PBEsol, with the search for lower states, in our DFT code, 4 runs (106 atoms): 171 to 426 s each on 8 vCPUs (AMD EPYC 9755).", "single points in HSE06, then DD-PBE0, with the search for lower states, in our DFT code, 4 runs (106 atoms): 34 to 57 s each on one H100.", "relaxations of the film with the guest taken out, in r²SCAN at the searches' cutoff, in our DFT code, 2 runs (105 atoms): 201 to 288 s each on 4 vCPUs (AMD EPYC 9755)."]}